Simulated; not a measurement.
{"formula": "NbNiP2", "space_group": "Pnma", "property": "surface energy and work function", "of": {"face": "(1 0 1)", "termination": "NiP, with Ni at 0.21 Å beneath it as cut"}, "method": {"name": "r²SCAN on a slab", "program": "dft", "known_error": "In our r²SCAN tests, work functions were 0.2 eV too low on average and up to 0.7 (37 faces of 16 crystals), and five elements' mean surface energies within 21% of measurement; compounds' are untested."}, "notes": ["The slab has no spin, so any moment that Ni would take up at the face is left out.", "The surface stress is rough: in our test on one face of a metal, it went from 0.8 to 1.9 N/m with the mesh and the thickness.", "The cut breaks 13.5 Ni–P (2.29 to 2.36 Å), 9.0 Nb–Ni (2.87 to 2.90 Å), 9.0 Nb–P (2.52 Å), 9.0 Ni–Ni (2.67 Å) and 4.5 Nb–Nb (3.32 Å) bonds per nm², for the two new faces together.", "The slab is bare and stoichiometric. A learned potential (PET-OMat) chose its cut and starting positions, from which r²SCAN relaxed it. A reconstruction may have been missed, and no other thickness was tried.", "The remaining notes are on the crystal's structure and ground state.", "A real form can lie above another if it is made at high pressure or temperature. DFT can also misrank two forms, as r²SCAN puts rutile above anatase, and hcp Co above bcc."], "caution": "The crystal's structure or ground state is in some doubt; see the notes after the results.", "values": {"surface_energy_J_per_m2": 1.77, "work_function_eV": 4.68, "tensile_surface_stress_averaged_over_directions_N_per_m": 1.8, "outer_atoms_move_out_from_slab_middle_A": {"Ni": -0.28, "P": 0.16}}, "structure": {"cell": {"a": 5.392, "b": 3.339, "c": 12.187}, "sites": [["Nb", "4c", 0.0143, 0.25, 0.1702], ["Ni", "4c", 0.0171, 0.25, 0.4147], ["P", "4c", 0.1374, 0.25, 0.6901], ["P", "4c", 0.1948, 0.25, 0.9633]], "relaxed_in": "r²SCAN", "starting_structure": "a measured one from the Crystallography Open Database", "slab": {"atoms": 48, "thickness_A": 14.8, "surface_cell": {"a": 3.34, "b": 13.33, "gamma": 90.0}}}, "ground_state": {"method": "r²SCAN", "program": "dft", "energy_above_hull_meV_per_atom": 11, "magnetic_order": "none"}, "notes_on_the_results": {"notes": ["The remaining notes are on the crystal's structure and ground state.", "The crystal lies 11 meV per atom above another structure of this formula, one built by analogy with a form of WNiP₂, in space group P6_3/mmc."]}, "run_times": {"this_property": ["The learned potential PET-OMat, first guess at the structure, which DFT may not use (16 atoms): 8 s on 4 vCPUs (AMD EPYC).", "The learned potential PET-OMat, screening and relaxations of candidate slabs, 3 runs (at most 112 atoms): from 59 s (1 face) to 3.3 min (14 faces) on 16 vCPUs, summing to 5.5 min.", "r²SCAN relaxation in a fixed cell, 3 runs (cell with vacuum): from 14 s (16 atoms, 77 k-points, 5 steps) to 44 s (48 atoms, 33 k-points, 7 steps) on 16 vCPUs (AMD EPYC), summing to 90 s.", "r²SCAN single point, 6 runs: from 13 s (16 atoms, 187 k-points, cell with vacuum) to 54 s (48 atoms, 85 k-points, cell with vacuum) on 16 vCPUs (AMD EPYC), summing to 3.0 min.", "Together these used 2.7 vCPU-hours.", "These runs were for 3 cuts of its faces together."]}}